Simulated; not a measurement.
{"material": "amorphous SiO₂/largely crystalline HfO₂ with an oxide layer of 50% In and 50% Mo", "family": "dipole layers between amorphous silica and largely crystalline hafnia", "design": {"dopant": "Mo", "codopant": "In", "share": 50}, "added_cations_1e14_per_cm2": {"In": 3.63, "Mo": 3.63}, "method": "Learned potentials made this structure. NEP89 quenched the two films, and PET-MAD relaxed them, and then, with every mass set to 25 u, melted the middle of the stack at 5000 K, held it at 3200 K for 4.5 ps, cooled it to 1400 K in 9 ps and then to 100 K, and relaxed it. r²SCAN at 500 eV (PAW, Γ point, dipole correction) then relaxed it for up to 12 steps, towards 0.12 eV/Å. Atoms tagged 0 stayed where the potentials put them, and those tagged 2 moved as one body. The undoped stacks' and crystalline oxides' values were calculated beforehand in the DFT code, with the same PAW files. A threshold shift is the vacuum step of a blank, which is the same stack with a layer of HfO₂, less this stack's.", "check_against_measurements": "This method missed its check: for six elements, differences between mean shifts were 0.32 V off, where 0.25 was allowed and predicting no change gives 0.44. That supports a large change's direction, and not its size. The other quantities are unchecked. No measured shift was compared for In. No measured shift was compared for Mo.", "limits": "There is no silicon channel, gate metal or fixed charge, and the layer was put at the interface by hand. The potentials have no explicit long-range electrostatics. PET-MAD's energies favour large dipoles more than r²SCAN's do, so it probably exaggerates differences between layers. The slab's free faces can set its gap. The melt's height is fixed by an assumed volume for each oxide, which the added thickness mostly repeats.", "note": "This is one small glass. Its step scatters from glass to glass by 0.6 to 1.2 V, depending on the layer, so only the mean of many is a prediction. A state's shares are as the DFT code divides it among the atoms, and another division would give other shares.", "zero_of_the_shifts": "The blank only adds HfO₂ to HfO₂, which should shift nothing, yet its vacuum step lies 0.26 ± 0.05 V from that of the stack with no layer, for an unknown cause. So the zero of these shifts is unsure by about that much, and those from the blank were mostly more negative than the measured ones. This layer's mean shift is negative from the blank and positive from the stack with no layer, so the calculation doesn't show which way it moves a threshold.", "threshold_shift_of_all_cells_V": {"mean": -0.236, "standard_error": 0.079, "cells": 126, "mean_from_the_stack_with_no_layer": 0.022}, "r2SCAN": {"vacuum_step_hafnia_less_silica_eV": -2.22, "slab_gap_eV": 3.08, "highest_filled_state_shares": {"O": 0.97, "Si": 0.03, "Hf": 0.0, "Mo": 0.0, "In": 0.0}, "lowest_empty_state_shares": {"O": 0.38, "Si": 0.0, "Hf": 0.02, "Mo": 0.56, "In": 0.05}, "threshold_shift_V": 0.395, "largest_force_left_eV_per_angstrom": 0.064, "dopants": {"In": {"effective_coordination_number": 4.67, "oxygen_bond_angstrom": 2.089, "share_of_its_oxygens_on_Si": 0.21, "share_of_its_oxygens_on_Hf": 0.42}, "Mo": {"effective_coordination_number": 4.08, "oxygen_bond_angstrom": 1.791, "share_of_its_oxygens_on_Si": 0.11, "share_of_its_oxygens_on_Hf": 0.33}}, "Si_O_Si_bridges": 45, "oxygens_on_one_Si": 6, "O_O_bonds": 0}, "structure_from_the_learned_potentials": {"cell_angstrom": [10.5, 10.5, 30.0], "elements": "O Si O O O O O O Si Si O O O Si O O O Si O O Si O O O Si Si O Si Si Si Si O O O O O O Si Si O Si O Si O O O O O Si Si O O O Si O O O Si O O Si O Si O O Si Si O O O O O Hf O O O Hf O O O O O O O O O Hf O Hf O O O O O O O Hf O O O O O Hf O Hf O O O Hf O Hf Hf Hf O O O Hf O Hf Hf O O O Hf Hf O Hf O Hf O O Hf O O O Hf O Hf Hf Hf O Hf O O O Mo O O Mo O In In Mo In O Mo O O O O In O O O O O O O O O", "tags": "11000011000111110101000110110001100010001001010111000100100101010110100021211122221122221212212211122111121222221212111121122122212211111212211111111111111111111111111111", "positions_angstrom": [[9.872, 4.045, 12.252], [0.759, 1.136, 9.416], [7.84, 9.416, 5.78], [8.157, 5.403, 7.569], [1.144, 0.239, 6.026], [3.814, 4.537, 5.767], [6.893, 0.921, 9.797], [8.366, 2.171, 11.404], [5.002, 1.686, 6.302], [2.759, 5.348, 6.729], [5.724, 2.92, 5.556], [2.803, 8.106, 14.812], [4.496, 0.127, 9.83], [7.031, 9.398, 13.031], [7.455, 5.237, 11.697], [5.842, 9.692, 11.923], [7.448, 3.324, 9.077], [9.082, 5.254, 11.496], [1.737, 1.59, 8.148], [3.195, 0.099, 12.248], [8.158, 5.497, 5.941], [0.932, 2.723, 5.828], [3.029, 6.828, 6.148], [9.312, 5.056, 9.895], [9.822, 8.246, 11.801], [9.995, 9.21, 8.832], [9.758, 8.491, 10.223], [9.901, 2.451, 11.848], [6.322, 9.556, 6.346], [4.019, 7.942, 6.764], [8.679, 4.283, 8.619], [5.318, 5.585, 10.113], [9.7, 6.652, 12.038], [1.177, 5.092, 6.628], [6.14, 9.698, 7.963], [0.122, 8.522, 5.783], [10.265, 1.457, 13.051], [4.744, 5.787, 8.626], [5.435, 4.437, 6.01], [9.903, 0.354, 8.881], [5.937, 4.752, 11.373], [5.652, 0.36, 5.685], [0.051, 3.935, 6.406], [4.986, 4.985, 12.644], [9.838, 3.474, 7.801], [5.934, 3.142, 11.098], [8.956, 8.503, 7.819], [1.472, 10.496, 10.319], [2.042, 9.608, 11.531], [7.179, 2.385, 10.368], [4.578, 7.365, 8.2], [5.369, 8.294, 5.932], [9.338, 4.465, 5.452], [4.366, 9.875, 11.279], [8.583, 6.984, 5.541], [2.973, 9.179, 6.673], [0.333, 2.29, 10.488], [1.333, 9.26, 6.63], [5.412, 1.902, 7.847], [4.82, 3.717, 15.074], [9.041, 8.372, 6.197], [7.326, 0.132, 14.01], [1.845, 1.586, 6.529], [8.545, 9.008, 12.465], [5.596, 4.886, 7.573], [4.339, 5.011, 14.105], [5.689, 0.537, 8.813], [3.397, 1.702, 6.119], [0.785, 8.863, 12.283], [3.217, 5.222, 8.312], [0.969, 8.95, 8.187], [6.674, 5.241, 5.312], [6.431, 7.882, 24.262], [1.872, 8.11, 20.054], [10.387, 6.143, 24.635], [9.275, 6.215, 21.013], [8.102, 9.725, 19.38], [9.152, 2.656, 21.04], [2.329, 9.639, 24.682], [5.134, 9.63, 24.632], [2.648, 4.384, 22.858], [10.428, 4.395, 22.672], [4.161, 9.61, 21.046], [6.498, 2.628, 20.843], [2.33, 6.133, 24.676], [7.904, 0.885, 22.871], [6.43, 0.882, 24.258], [7.576, 9.635, 24.688], [10.298, 4.436, 20.525], [10.434, 0.886, 22.675], [0.988, 5.816, 19.744], [10.38, 2.646, 24.626], [2.653, 0.884, 22.867], [3.184, 5.846, 17.195], [5.184, 7.876, 22.674], [7.906, 7.889, 22.878], [10.484, 7.788, 20.424], [3.742, 4.438, 19.138], [6.371, 5.953, 17.081], [5.177, 4.381, 22.666], [2.324, 2.638, 24.677], [9.18, 6.49, 17.53], [5.424, 0.79, 20.577], [9.258, 1.04, 19.082], [2.821, 2.389, 19.165], [10.436, 7.9, 22.682], [1.083, 2.684, 17.861], [7.9, 4.39, 22.865], [3.768, 6.133, 23.149], [7.571, 2.635, 24.677], [9.018, 6.139, 23.162], [1.18, 4.387, 24.255], [4.747, 4.61, 17.103], [5.183, 0.878, 22.671], [1.687, 0.614, 19.598], [5.133, 6.126, 24.627], [5.586, 7.856, 20.552], [7.176, 7.911, 19.107], [2.85, 6.401, 19.196], [7.604, 5.919, 18.639], [5.129, 2.634, 24.624], [9.484, 9.668, 21.009], [6.692, 9.629, 20.872], [1.186, 7.889, 24.265], [1.18, 0.888, 24.26], [3.965, 6.142, 20.996], [3.769, 9.634, 23.154], [7.576, 6.132, 24.686], [9.013, 2.639, 23.152], [1.671, 2.109, 15.135], [10.386, 9.647, 24.646], [3.764, 2.635, 23.148], [3.945, 2.577, 20.973], [6.468, 5.927, 20.432], [6.805, 0.801, 18.948], [7.805, 2.55, 19.36], [1.199, 7.596, 17.285], [6.426, 4.383, 24.254], [0.079, 1.12, 20.566], [9.022, 9.639, 23.166], [2.654, 7.887, 22.87], [5.232, 4.314, 20.552], [1.172, 2.932, 20.454], [8.903, 4.276, 19.037], [9.746, 8.633, 18.763], [10.041, 7.911, 16.66], [7.73, 5.806, 14.673], [4.306, 7.85, 18.999], [3.801, 9.236, 15.731], [4.168, 0.887, 19.03], [9.248, 0.5, 14.566], [3.72, 2.006, 15.377], [0.507, 2.913, 16.214], [3.032, 9.593, 19.182], [2.747, 5.06, 14.12], [6.755, 7.014, 15.304], [4.943, 6.144, 15.09], [0.493, 4.628, 15.931], [6.291, 3.967, 18.62], [6.432, 8.079, 13.784], [1.865, 6.288, 15.495], [9.919, 9.675, 16.067], [4.312, 0.193, 14.781], [7.875, 8.084, 16.136], [9.41, 2.166, 15.941], [3.748, 2.802, 17.27], [2.839, 9.858, 17.073], [5.228, 8.484, 16.325], [10.4, 7.175, 15.098], [3.289, 8.618, 11.022]]}, "structure_after_r2SCAN": {"cell_angstrom": [10.5, 10.5, 30.0], "elements": "O Si O O O O O O Si Si O O O Si O O O Si O O Si O O O Si Si O Si Si Si Si O O O O O O Si Si O Si O Si O O O O O Si Si O O O Si O O O Si O O Si O Si O O Si Si O O O O O Hf O O O Hf O O O O O O O O O Hf O Hf O O O O O O O Hf O O O O O Hf O Hf O O O Hf O Hf Hf Hf O O O Hf O Hf Hf O O O Hf Hf O Hf O Hf O O Hf O O O Hf O Hf Hf Hf O Hf O O O Mo O O Mo O In In Mo In O Mo O O O O In O O O O O O O O O", "tags": "11000011000111110101000110110001100010001001010111000100100101010110100021211122221122221212212211122111121222221212111121122122212211111212211111111111111111111111111111", "positions_angstrom": [[9.93, 4.078, 12.226], [0.76, 1.14, 9.4], [7.84, 9.416, 5.78], [8.157, 5.403, 7.569], [1.144, 0.239, 6.026], [3.814, 4.537, 5.767], [6.846, 0.95, 9.832], [8.4, 2.214, 11.374], [5.002, 1.686, 6.302], [2.759, 5.348, 6.729], [5.724, 2.92, 5.556], [2.772, 8.544, 14.669], [4.451, 0.136, 9.773], [7.026, 9.496, 12.923], [7.526, 5.293, 11.68], [5.841, 9.718, 11.808], [7.448, 3.324, 9.077], [9.143, 5.287, 11.473], [1.737, 1.59, 8.148], [3.203, 0.103, 12.214], [8.158, 5.497, 5.941], [0.932, 2.723, 5.828], [3.029, 6.828, 6.148], [9.343, 5.065, 9.875], [9.83, 8.269, 11.796], [9.995, 9.21, 8.832], [9.766, 8.49, 10.22], [9.946, 2.499, 11.777], [6.322, 9.556, 6.346], [4.019, 7.942, 6.764], [8.679, 4.283, 8.619], [5.358, 5.607, 10.098], [9.763, 6.673, 12.045], [1.177, 5.092, 6.628], [6.14, 9.698, 7.963], [0.122, 8.522, 5.783], [10.335, 1.492, 12.96], [4.744, 5.787, 8.626], [5.435, 4.437, 6.01], [9.903, 0.354, 8.881], [6.006, 4.824, 11.366], [5.652, 0.36, 5.685], [0.051, 3.935, 6.406], [5.123, 5.19, 12.65], [9.838, 3.474, 7.801], [5.971, 3.206, 11.154], [8.956, 8.503, 7.819], [1.448, 10.509, 10.331], [2.039, 9.615, 11.524], [7.172, 2.413, 10.384], [4.578, 7.365, 8.2], [5.369, 8.294, 5.932], [9.338, 4.465, 5.452], [4.344, 9.882, 11.216], [8.583, 6.984, 5.541], [2.973, 9.179, 6.673], [0.355, 2.341, 10.42], [1.333, 9.26, 6.63], [5.412, 1.902, 7.847], [4.755, 4.062, 15.091], [9.041, 8.372, 6.197], [7.318, 0.279, 13.837], [1.845, 1.586, 6.529], [8.525, 9.007, 12.424], [5.596, 4.886, 7.573], [4.369, 5.306, 14.04], [5.682, 0.544, 8.804], [3.397, 1.702, 6.119], [0.786, 8.883, 12.294], [3.217, 5.222, 8.312], [0.969, 8.95, 8.187], [6.674, 5.241, 5.312], [6.11, 8.564, 24.156], [1.588, 8.805, 20.055], [10.066, 6.825, 24.53], [8.925, 6.887, 20.871], [7.788, 10.402, 19.31], [8.845, 3.32, 20.953], [2.008, 10.322, 24.577], [4.813, 10.313, 24.526], [2.327, 5.066, 22.753], [10.107, 5.077, 22.566], [3.837, 10.279, 20.929], [6.17, 3.297, 20.78], [2.009, 6.816, 24.571], [7.583, 1.567, 22.766], [6.109, 1.564, 24.153], [7.255, 10.318, 24.583], [10.004, 5.102, 20.436], [10.114, 1.568, 22.57], [0.731, 6.491, 19.763], [10.059, 3.329, 24.52], [2.333, 1.566, 22.762], [2.913, 6.425, 16.975], [4.864, 8.558, 22.568], [7.585, 8.571, 22.772], [10.208, 8.461, 20.354], [3.421, 5.147, 19.0], [6.213, 6.58, 17.112], [4.856, 5.063, 22.56], [2.003, 3.32, 24.572], [9.106, 7.123, 17.702], [5.096, 1.465, 20.476], [8.938, 1.718, 18.986], [2.502, 3.066, 19.043], [10.115, 8.582, 22.577], [0.826, 3.304, 17.665], [7.579, 5.072, 22.76], [3.447, 6.815, 23.043], [7.25, 3.318, 24.572], [8.697, 6.821, 23.056], [0.859, 5.07, 24.15], [4.543, 5.221, 16.986], [4.862, 1.56, 22.565], [1.359, 1.276, 19.456], [4.812, 6.809, 24.522], [5.246, 8.52, 20.454], [6.894, 8.584, 19.046], [2.499, 7.094, 18.978], [7.394, 6.597, 18.709], [4.808, 3.316, 24.519], [9.163, 10.347, 20.925], [6.363, 10.31, 20.784], [0.865, 8.571, 24.16], [0.86, 1.57, 24.154], [3.664, 6.829, 20.887], [3.448, 10.317, 23.048], [7.255, 6.814, 24.581], [8.693, 3.322, 23.046], [1.608, 2.428, 15.066], [10.065, 10.329, 24.541], [3.443, 3.317, 23.042], [3.613, 3.272, 20.856], [6.166, 6.6, 20.388], [6.48, 1.471, 18.863], [7.472, 3.217, 19.302], [1.125, 8.232, 17.566], [6.105, 5.065, 24.148], [-0.236, 1.782, 20.448], [8.701, 10.321, 23.06], [2.334, 8.569, 22.765], [4.878, 5.011, 20.449], [0.843, 3.593, 20.293], [8.611, 4.905, 18.969], [9.489, 9.371, 18.705], [10.023, 8.453, 16.79], [7.737, 6.102, 14.826], [3.999, 8.498, 18.872], [3.757, 9.688, 15.595], [3.836, 1.549, 18.932], [9.178, 0.764, 14.471], [3.634, 2.377, 15.463], [0.365, 3.334, 15.958], [2.7, 10.245, 19.05], [2.787, 5.427, 13.89], [6.762, 7.37, 15.338], [4.902, 6.435, 15.089], [0.398, 5.004, 15.481], [5.976, 4.614, 18.576], [6.364, 8.252, 13.746], [1.806, 6.675, 15.148], [9.908, 10.15, 16.084], [4.322, 0.654, 14.688], [7.891, 8.518, 16.038], [9.286, 2.561, 15.657], [3.501, 3.437, 17.205], [2.799, 10.392, 16.909], [5.166, 8.913, 16.193], [10.472, 7.65, 15.258], [3.27, 8.618, 10.993]]}, "run_times": ["melt and quench of 2 cells with the learned potential PET-MAD, 64 runs (170 atoms): 1,964 to 9,350 s each on 4 vCPUs (AMD EPYC, Intel Xeon).", "r²SCAN relaxation, 128 runs (170 atoms): 116 to 1,309 s each on 16 vCPUs (AMD EPYC, Intel Xeon).", "HSE06 single point, 4 runs (170 atoms): 805 to 995 s each on 16 vCPUs (Intel Xeon)."]}